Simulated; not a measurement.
{"formula": "CuV5O12", "space_group": "C2", "property": "refractive index and optical absorption", "method": {"name": "r²SCAN+U by independent particles, moved to HSE06's gap, without excitons, local fields, phonons or spin–orbit coupling", "program": "dft", "known_error": "We have no test on magnets, and in our tests on 54 other crystals with direct gaps over 1.2 eV, it missed the refractive index measured below the gap by 3% on average."}, "notes": ["HSE06 can hold up moments and open a false gap in a compound that is really a metal, as many with one d electron or a mixed valence are.", "The onsets share the error of HSE06's gap. In our tests on seven magnetic oxides of Ti or V, HSE06's gap was 0.9 to 2.2 eV wider than the measured one.", "Coordinates of k are in the reciprocal axes of the conventional cell.", "The remaining notes are on the crystal's structure and ground state.", "r²SCAN binds monovalent Cu in oxides too weakly against divalent Cu and the metal, by about 0.1 eV for each Cu atom in our test against measurement. So it makes Cu₂O unstable against CuO and Cu, though the real one is stable.", "In our tests on oxides, the gap in r²SCAN with a U missed measured ones by 0.5 eV on average, and was about as often too wide as too narrow.", "r²SCAN+U can choose the wrong magnetic order, or give one to a crystal that really has none."], "caution": "Some of these results are doubtful; see the notes after them.", "values": {"refractive_index_at_long_wavelengths": 2.52, "electronic_permittivity": 6.34, "refractive_index_at_589_nm": 2.71, "refractive_index_at_589_nm_by_polarisation": {"at 6° from c": 2.48, "along b": 2.75, "nearly perpendicular to the bc plane": 2.94}, "birefringence_at_long_wavelengths": 0.376, "birefringence_at_589_nm": 0.454, "abbe_number": null, "onset_of_direct_absorption_at_1_per_μm_eV": 1.29, "onset_above_band_gap_eV": 0.04, "onset_of_direct_absorption_at_10_per_μm_eV": 1.87, "direct_absorption_at_589_nm_per_μm": 16, "efficiency_of_an_ideal_solar_cell_0.5_μm_thick_by_direct_absorption_percent": 28.9}, "structure": {"cell": {"a": 9.858, "b": 8.831, "c": 5.806, "beta": 109.63}, "sites": [["Cu", "2a", 0, 0.9966, 0], ["V", "2b", 0, 0.8258, 0.5], ["V", "4c", 0.1978, 0.4965, 0.4838], ["V", "4c", 0.2063, 0.3143, 0.9979], ["O", "4c", 0.1119, 0.8308, 0.8728], ["O", "4c", 0.121, 0.9877, 0.4283], ["O", "4c", 0.1305, 0.4122, 0.1954], ["O", "4c", 0.1357, 0.6752, 0.4658], ["O", "4c", 0.1457, 0.3914, 0.6949], ["O", "4c", 0.1551, 0.1371, 0.987]], "relaxed_in": "r²SCAN+U (U = 1 eV on V)", "starting_structure": "a calculated one from the Materials Project"}, "ground_state": {"method": "r²SCAN+U", "program": "dft", "energy_above_hull_meV_per_atom": 23, "magnetic_order": "ferromagnetic"}, "notes_on_the_results": {"notes": ["Every transition is moved up by 1.05 eV, which makes the least direct gap 1.29 eV, as in HSE06. The band gap in HSE06 is 1.25 eV, and without phonons nothing is absorbed between the two.", "The transition across r²SCAN+U's least direct gap, at the zone-boundary point k = (1, 0, 0), is forbidden or nearly so: its Kane energy 2|p|²/m is under 0.01 eV. No transition at that point up to 3.0 eV higher has a mean Kane energy of 1 eV.", "Some polarisation reaches 1 per μm at 1.29 eV, and at 1.53 eV all of them do, a spread of 0.24 eV. The first polarisation lies at 30° from a and the last at 5° from c, 75° apart.", "Up to 8 eV, the mean ε₂, smoothed, has peaks of 0.74 at 1.4 eV, 4.5 at 2.0 eV, 4.6 at 2.9 eV and 6.5 at 5.4 eV.", "Light of 589 nm lies above the direct gap, so the index there is the real part of a complex one, which we haven't tested and which can change fast with the wavelength. The mean index doesn't rise from 656 nm to 486, where it is 3.28 and 2.42, so it has no Abbe number.", "Sunlight (AM1.5G) offers 37.8 mA/cm² above the band gap of 1.25 eV, of which a film 500 nm thick on a mirror, with no reflection at its front, absorbs 33.2. With only the radiative loss of a perfect absorber with that gap, a film's efficiency would be 28.9%. That is as uncertain as the absorption near the edge.", "The shift exceeds the gap that it corrects, so the strength of the absorption near the edge is uncertain. Where that absorption is strong, the index is uncertain too, even at long wavelengths. In a magnet one shift for all transitions is crude, and those within an ion's own shell, which colour many such crystals, are missing.", "The remaining notes are on the crystal's structure and ground state.", "The crystal's relaxation began in space group C2 with 36 atoms in the primitive cell, and ended within 0.03 Å of a smaller cell in that group."]}, "run_times": {"this_property": ["HSE06 single point with band energies (18 atoms, 36 k-points, bands at 6 k-points, spin-polarised): 2.6 min on 16 vCPUs (AMD EPYC).", "r²SCAN+U single point with independent-particle optics, 2 runs (18 atoms, 175 k-points, spin-polarised): 2.7 min (1 k-point for the optics, 46 empty bands) and 28 min (78 empty bands) on 16 vCPUs (AMD EPYC).", "Together these used 8.8 vCPU-hours."]}}